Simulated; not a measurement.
{"film": "Mo", "face": "Mo(321)", "precursor": "MoF6", "co_reactants": ["B2H6"], "about": "A calculated cycle of thermal atomic layer deposition (ALD), in growth on one face of the film itself, so it says nothing of nucleation on another material. Its values are calculated, and use a measurement only where they say so. The precursor and the process may never have been tried, and volatility wasn't calculated. * marks an adsorbed species, (g) a gas and (s) a solid. Formulas show which atoms are joined, and no multiple bonds.", "caveat": "In rev-vdW-DF2's tests of this slab with Cl, CO and an adatom, a finer k-mesh than the energies' moved an energy of adsorption by up to 0.02 eV (0.9%), a wider cell (where the site was the same) by 0.010 eV (0.5%), and more held layers by 0.007 eV (0.4%), where the percentages are of those energies' mean size.", "series": ["Thermal ALD on Mo(321) with B2H6, in which the metal's precursor changes", "Thermal ALD on Mo(321) from MoF6, in which the co-reactant changes", "Thermal ALD from MoF6 and B2H6, in which the film or its face changes"], "conditions": "MoF6 at 10 Pa for 2 s, then B2H6 at 100 Pa for 10 s, each followed by 5 s in vacuum. Single BH3 units are in equilibrium with larger molecules, which are taken to land as such units with no barrier.", "method": {"slab": "The slab was cut from the crystal at rev-vdW-DF2's lattice (a = 3.149 Å), and is 8.2 Å thick, with its lowest 45% of atoms held. It has narrow (110) terraces, between close-packed steps.", "dft": "Plane-wave PAW DFT in our DFT code. Each adsorbed fragment and each step was calculated alone on a slab about 11 to 14 Å wide. Learned potentials proposed poses and paths, and rev-vdW-DF2 gave the structures and the adsorbates' harmonic vibrations. r²SCAN+rVV10, optB88-vdW and RPBE are single points on those. optB88-vdW is close kin to rev-vdW-DF2, so their agreement shows little. RPBE has no dispersion, and can leave a molecule unbound on those structures, which acts as a false barrier to its landing, so its kinetics means little for bulky precursors.", "network": "The steps were listed by rule: the loss of each ligand, the scissions of small fragments, chosen transfers of H and of ligands, and the ways to volatile products. A step outside that list may be faster. A metal complex or silane that any of our cycles doses is taken only in the pose in which it lands, even where a step makes it on the face. Some have a form that is lower by 0.2 to about 2 eV, so such a step can be far too slow.", "rates": "Harmonic transition-state theory, on the adsorbates' own modes less a saddle's lowest, with those under 50 cm⁻¹ raised to that, and ideal gases with their full entropy. There's no tunnelling, and equivalent paths count once. Diffusion and a molecule's landing in its adsorbed state are assumed to have no barrier. An atom joins or leaves a solid, with no barrier, as a bare adatom. On a flat face a lone one usually lies well above the solid, so the last ligand may leave more easily at a real step or island. A metal atom can also do so with one of the face's O, as at a kink, and in a further run with one halogen. Either can give etching, which may or may not be real. Where DFT's layers of a compound film's own elements, or of Al or Zn, gather into islands, atoms also pass straight between those and the solids, which can speed etching as well as growth, though a step's values are a lone adatom's. Other atoms first have to leave theirs.", "simulation": "Our own mean-field rate equations, with 15 sites a nm² and nothing fitted to measurements, ran from the clean face for up to 100 cycles. Residues can go on building up for thousands, so even a growth that isn't marked as still changing may later fall, or stop. By-products never return, one with a metal, Si or B but no C or H leaves no faster than its vapour pressure in that functional allows (where it isn't also a reactant, and the calculated solids and 100 Pa of O2 can make it up; RPBE's is often many powers of ten above the others', and can give false etching), and the face keeps its structure. In a cycle, residues stay on top and block the face, and a solid that their chemical potentials favour is only noted. The precursor was also run by itself, on the steps that all its cycles on this face share, and once more with its metal's carbides, nitrides, oxides and phosphides free to grow and one atomic layer of the film within reach. Any carbon of its own can also become graphite, with no barrier, in a third such run, and in no other. In those three its own O, and its N except on a nitride, are crowded as its other fragments are. No other solid has a surface of its own, so the model can miss the growth of an oxide that ends a real window. The cycles ended sooner only where they repeated exactly, or were very slow to integrate. Any others are marked as still changing if their deposit varied by over 5% plus 0.005 atoms a nm² in the last 30, unless they swing. A swing's mean can depend on the time steps. Si or B that nothing takes up stays adsorbed, so its dose limits itself by assumption. Bare foreign adatoms that are under 1e-20 a site name no solid, unless the face also holds islands of them, or bare carbon chains.", "crowding": "A fragment's binding weakens as in DFT's layers of it, or of one with the same two or more atoms other than H, and steeply beyond the densest, which a small cell can make too sharp for a large ligand. Any other, and NH3, is raised by the layer's spreading pressure times its van der Waals footprint, and if it's volatile by at most its binding. Any attraction in DFT's layers is left out, unless single atoms gather into islands. A gas with a calculated vapour pressure counts as volatile above 1e-4 Pa, a sharp switch that can itself start or stop the growth. Only this cycle's own layers lend their curves, so another cycle on this face may crowd the same fragment differently. A molecule that may lie on top of the layer takes almost no room, so one that evaporates slowly can pile up past a layer. A metal complex's saddle is raised as its reactants are, and any other by the mean of its two sides. There are no hydrogen bonds between unlike species, so NH3 and H2O are hindered too much. In 5678 of our rev-vdW-DF2 calculations of a fragment or a saddle in a layer of another, made after this rule was chosen, the mean rise was 0.52 eV, and 0.80 eV by this rule, whose mean error was 0.50 eV (77% of the rises' mean size). 40% of those layers were of O, CO, Cl or F, and 75% on pure metals. A full layer can jam, since a step's products need their whole size in it, which can give a false lack of growth. Growth can be very sensitive to those sizes: making one residue 7% smaller cut one cycle's a hundredfold, and giving fragments that differ only in H their own sizes, in place of one, moved some onsets by over 200 K, in several functionals alike. The model also assumes that H crowds only H, that bare metal atoms crowd only each other, that a co-reactant's own O, N, halogen, Si, B, Al or Zn species crowd only each other (but for O beside a halide or oxide precursor), and that all the rest crowd each other. In DFT's layers those groups do crowd each other. The assumption stands in for a real layer's defects and for reactions on top of it, so the groups' amounts can add up to more than a real face holds. One further run has a single group. B with one or two H or halogens and no layer of its own is assumed to be crowded as B is, since by its footprint a full layer of B could never leave."}, "checks_against_measurements": ["This model missed our pass mark against published processes (70% of each outcome right, and temperatures within 50 K, better than guessing their median and 75% in order). So did an earlier version, whose cases guided its changes. It ran at its own doses, on flat faces, and is fitted to no case, but wasn't built blind to any. Growth counted, self-limited or not, at any temperature that the paper tried, unless one foreign solid stayed favoured. The figures are rev-vdW-DF2's. Its new cases are too few for a pass. Of 6 processes that grew the metal, it grew it in 3, but all of those are just old cases with one more dose. In 6 that grew an oxide or a nitride, it grew no metal, but nothing else either. For 7 precursors, its temperatures of decomposition were a mean 219 K from the published ones (42% of the absolute temperature; +162 K with its sign), or 120 K (23%; +40 K) if their carbon can become graphite, against 85 K for guessing their median. Many of the published ones are only upper bounds, and one is disputed. On the old cases, which are no test of the changes, it grew the metal in 19 of the 24 that did (RPBE in 4, and rev-vdW-DF2 in 2 if every adsorbate crowds every other), and wrongly in 3 of the 11 that didn't. It was off by 78 K (16%; +58 K) in 18 lowest reported temperatures of growth, against 47 K for guessing, and by 267 K (50%; +255 K) in 8 of decomposition, or 126 K (24%; +37 K) with graphite, against 86 K. Temperatures outside 50 to 650 °C count as those ends, and without graphite 9 of the 15 precursors didn't decompose below 650 °C. Most of the processes that grew the metal burn the ligands of Ru, Rh or Ir, and none confirms the model's growth from a chloride, or of a silicide or an aluminide.", "Against the tabulated enthalpies of 26 whole reactions of 12 precursors (halides, carbonyls and RuO₄), for each molecule of precursor, the mean absolute error was 1.57 eV (47% of the mean size) in rev-vdW-DF2, 1.59 (47%) in r²SCAN+rVV10, 1.94 (57%) in optB88-vdW and 1.76 (52%) in RPBE. Every one was too far uphill in every method, so the methods' spread doesn't show this error. VASP repeated three of them in all but RPBE, and was a further 0.05 to 0.36 eV uphill (2% to 13% of the error). In rev-vdW-DF2, 93 differences between them of over 0.3 eV (5.1 on average) were 15% off, and 95% had the right sign. So rev-vdW-DF2 missed our pass mark (0.5 eV and 15%). For 3 that burn two precursors' ligands, the mean absolute error was 5.53 eV (8.9% of the mean size) in rev-vdW-DF2, 4.46 (7.1%) in r²SCAN+rVV10, 5.67 (9.1%) in optB88-vdW and 4.88 (7.8%) in RPBE. So rev-vdW-DF2 missed our pass mark (the same).", "Against 15 barriers of small molecules on Ru, Rh, Ir and NiAl, derived from measurements (three are those of functionals that match molecular beams, one of them RPBE), the mean absolute error was 0.41 eV (46% of the mean size) in rev-vdW-DF2, 0.50 (55%) in r²SCAN+rVV10, 0.35 (39%) in optB88-vdW and 0.16 (18%) in RPBE. On average rev-vdW-DF2 put the 7 from the gas 0.56 eV (77%) too low, the 5 splittings on the surface 0.29 eV (31%) too low and the 3 recombinations 0.28 eV (22%) too high. In rev-vdW-DF2, 29 differences between them of over 0.2 eV (0.87 on average) were 58% off, and 86% had the right sign. So rev-vdW-DF2 missed our pass mark (0.2 eV and 25%, with differences under 50% off and 85% right in sign). RPBE met it. Trends between faces are barely tested. No measured case had a halogen, a precursor or a large ligand, or was on Mo or a silicide.", "Against 9 binding energies of H, O and small molecules on Ru, Rh and Ir, derived from measurements, the mean absolute error was 0.33 eV (29% of the mean size) in rev-vdW-DF2, 0.49 (43%) in r²SCAN+rVV10, 0.33 (29%) in optB88-vdW and 0.29 (25%) in RPBE. In rev-vdW-DF2, all of them were too strong. RPBE's error is mostly that of NH₃ and two alkanes, which it binds too weakly or not at all. In rev-vdW-DF2, 7 differences between them of over 0.2 eV (0.61 on average) were 25% off, and 100% had the right sign. So rev-vdW-DF2 missed our pass mark (0.2 eV and 25%, with differences under 50% off and 85% right in sign). Trends between faces are barely tested. No measured case had a halogen, a precursor or a large ligand, or was on Mo or a compound."], "this_network": {"fragments": 22, "steps": {"with a saddle": 22, "with no saddle on their lowest proposed path": 1, "with an estimated top": 4, "dropped, since a fragment of theirs falls apart by itself": 1}, "layers": 4}, "how_steps_are_given": "Each functional's list is the reaction energy and the barrier (electronic, in eV), and log10 of the rate constant per second at 200, 300 and 400 °C. All are for the bare face, and count from reactants that lie apart, so crowding changes them. A rate is the constant times each reactant's coverage, and a landing's is for one site at its dose's pressure. The bonds and the prefactor are rev-vdW-DF2's, and the prefactor goes with the electronic barrier at 300 °C. The lists of fastest steps rank only scissions, chosen transfers and desorption, and not additions or most other reverse steps, which may be faster.", "cycle": {"simulation": "rev-vdW-DF2's at 250 °C", "outcome": "self-limited growth", "its last cycle's balance for each Mo atom, to two figures, without traces but with side reactions, which an endless supply of gas can make huge": "46 MoF6(g) + 7.7 B2H6(g) + 1.8 BH3(g) → Mo(s) + 45 MoF5(g) + 0.062 MoF4(g) + 16 BF3(g) + 0.71 BHF2(g) + 0.21 BH2F(g) + 25 H2(g)", "doubt": "For its gases to leave at 250 °C, the model's crowding has to weaken their binding: MoF5's by at least 2.6 eV. On a real face they may stay, or react in another way.", "route": "One closed route along that cycle's net flows, for one unit of Mo. Others run beside it, so its net reaction needn't be the balance.", "net": {"reaction": "MoF6(g) + B2H6(g) → Mo(s) + 2 BF3(g) + 3 H2(g)", "electronic energy, and free energy at 200, 300 and 400 °C with each gas at 1 bar, in eV": {"rev-vdW-DF2": [-4.82, -6.89, -7.26, -7.63], "r²SCAN+rVV10": [-4.89, -6.96, -7.33, -7.7], "optB88-vdW": [-4.65, -6.72, -7.09, -7.46], "RPBE": [-4.52, -6.59, -6.96, -7.32]}, "agreement": "The functionals agree on the sign at 300 °C, where they differ by up to 0.37 eV, or 5% of its mean size.", "by_other_methods": {"about": "Enthalpy at 298 K, partly from measurement. The gases and the solid's free atoms are in each method, in Gaussians, with rev-vdW-DF2's vibrations. The atoms condense by their elements' measured enthalpies of sublimation (CRC Handbook, 2000), and a compound forms from its elements in rev-vdW-DF2. It has no spin–orbit coupling, whose lowering of a heavy atom would put deposition further downhill. No rate or simulation uses it. Against the tabulated enthalpies of 12 reductions of gaseous halides and oxides by H₂, the mean absolute error was 0.46 eV (20% of the mean size) in ωB97M-V, 0.55 (23%) in ωB97M(2) and 0.35 (15%) in CCSD(T). So ωB97M-V missed our pass mark (0.5 eV and 15%). On the 26 reactions by which the slabs' methods were checked, the mean absolute error was 0.72 eV (21% of the mean size) in ωB97M-V, 0.85 (25%) in ωB97M(2) and 0.32 (9.4%) in CCSD(T). On the 3 that burn ligands, the mean absolute error was 1.68 eV (2.7% of the mean size) in ωB97M-V, 1.68 (2.7%) in ωB97M(2) and 0.32 (2.1%) in CCSD(T) (on the 1 that gave a value). No scored case had Rh or Ir.", "enthalpy_at_25_°C_eV": {"CCSD(T)": -7.82, "ωB97M-V": -7.38, "ωB97M(2)": -6.88}}}, "doses": [{"dose": "MoF6", "sum": "MoF6(g) + 2 B* → Mo(s) + 2 BF3(g)", "steps": [{"step": "MoF6(g) → MoF4* + 2 F*", "note": "No minimum was found for MoF6*, whose pieces stand for it.", "rev-vdW-DF2": [-7.3, 0.0, 3.7, 3.7, 3.7], "r²SCAN+rVV10": [-8.26, 0.0, 3.7, 3.7, 3.7], "optB88-vdW": [-7.39, 0.0, 3.7, 3.7, 3.7], "RPBE": [-5.86, 0.0, 3.7, 3.7, 3.7]}, {"step": "MoF4* → MoF3* + F*", "rev-vdW-DF2": [-0.69, 0.13, 11.6, 11.9, 12.1], "r²SCAN+rVV10": [-0.74, 0.17, 11.2, 11.5, 11.8], "optB88-vdW": [-0.68, 0.14, 11.6, 11.9, 12.0], "RPBE": [-0.84, 0.04, 12.7, 12.7, 12.8], "bonds_at_the_saddle": "Mo–F 2.57 Å", "log10_prefactor": 13.1}, {"step": "MoF3* → MoF2* + F*", "rev-vdW-DF2": [-0.69, 0.1, 12.1, 12.3, 12.5], "r²SCAN+rVV10": [-0.73, 0.13, 11.8, 12.1, 12.2], "optB88-vdW": [-0.69, 0.1, 12.2, 12.4, 12.5], "RPBE": [-0.75, 0.01, 13.0, 13.1, 13.1], "bonds_at_the_saddle": "Mo–F 2.86 Å", "log10_prefactor": 13.2}, {"step": "MoF2* → MoF* + F*", "rev-vdW-DF2": [-0.66, 0.02, 12.5, 12.6, 12.6], "r²SCAN+rVV10": [-0.66, 0.0, 12.9, 12.9, 12.9], "optB88-vdW": [-0.65, 0.03, 12.5, 12.5, 12.5], "RPBE": [-0.87, 0.0, 13.0, 13.1, 13.1], "bonds_at_the_saddle": "Mo–F 2.54 Å", "log10_prefactor": 12.7}, {"step": "MoF* → Mo* + F*", "rev-vdW-DF2": [-0.21, 0.36, 8.7, 9.4, 9.8], "r²SCAN+rVV10": [-0.3, 0.3, 9.4, 9.9, 10.3], "optB88-vdW": [-0.21, 0.36, 8.7, 9.4, 9.9], "RPBE": [-0.1, 0.44, 7.8, 8.6, 9.2], "bonds_at_the_saddle": "Mo–F 2.64 Å", "log10_prefactor": 12.5}, {"step": "B* + F* → BF*", "times": "2", "rev-vdW-DF2": [0.46, 1.1, 1.3, 3.4, 4.8], "r²SCAN+rVV10": [0.65, 1.23, 0.0, 2.2, 3.8], "optB88-vdW": [0.48, 1.11, 1.2, 3.3, 4.7], "RPBE": [0.44, 1.13, 1.0, 3.1, 4.6], "bonds_at_the_saddle": "B–F 1.92 Å", "log10_prefactor": 13.0}, {"step": "BF* + F* → BF2*", "times": "2", "rev-vdW-DF2": [1.16, 1.27, -1.0, 1.4, 3.1], "r²SCAN+rVV10": [1.29, 1.33, -1.6, 0.9, 2.6], "optB88-vdW": [1.13, 1.27, -0.9, 1.4, 3.1], "RPBE": [1.26, 1.41, -2.4, 0.2, 2.1], "bonds_at_the_saddle": "F–B 1.65 Å", "log10_prefactor": 12.6}, {"step": "BF2* + F* → BF3*", "times": "2", "rev-vdW-DF2": [0.55, 0.78, 3.9, 5.3, 6.3], "r²SCAN+rVV10": [0.56, 0.8, 3.6, 5.1, 6.2], "optB88-vdW": [0.56, 0.76, 4.0, 5.4, 6.4], "RPBE": [0.49, 0.91, 2.5, 4.2, 5.3], "bonds_at_the_saddle": "F–B 1.74 Å", "log10_prefactor": 12.2}, {"step": "BF3* → BF3(g)", "times": "2", "rev-vdW-DF2": [0.76, 0.76, 8.2, 9.6, 10.4], "r²SCAN+rVV10": [1.04, 1.04, 5.3, 7.1, 8.3], "optB88-vdW": [0.78, 0.78, 8.1, 9.4, 10.3], "RPBE": [0.16, 0.16, 13.0, 13.1, 13.1], "log10_prefactor": 16.3}, {"step": "Mo* → Mo(s)", "reaction_energy_eV": {"rev-vdW-DF2": -0.52, "r²SCAN+rVV10": -0.58, "optB88-vdW": -0.5, "RPBE": -0.5}}]}, {"dose": "B2H6", "sum": "B2H6(g) → 3 H2(g) + 2 B*", "steps": [{"step": "B2H6(g) → 2 BH3*", "rev-vdW-DF2": [-3.72, 0.0, 5.2, 5.1, 5.1], "r²SCAN+rVV10": [-4.08, 0.0, 5.2, 5.1, 5.1], "optB88-vdW": [-3.35, 0.0, 5.2, 5.1, 5.1], "RPBE": [-2.64, 0.0, 5.2, 5.1, 5.1]}, {"step": "BH3* → BH2* + H*", "times": "2", "rev-vdW-DF2": [-0.64, 0.03, 13.0, 13.1, 13.1], "r²SCAN+rVV10": [-0.73, 0.03, 13.0, 13.1, 13.1], "optB88-vdW": [-0.65, 0.05, 13.0, 13.0, 13.1], "RPBE": [-0.7, 0.04, 13.0, 13.1, 13.1], "bonds_at_the_saddle": "B–H 1.68 Å", "log10_prefactor": 13.3}, {"step": "BH2* → BH* + H*", "times": "2", "rev-vdW-DF2": [-0.11, 0.36, 10.1, 10.7, 11.0], "r²SCAN+rVV10": [-0.17, 0.35, 10.2, 10.8, 11.1], "optB88-vdW": [-0.13, 0.37, 9.9, 10.5, 10.9], "RPBE": [-0.14, 0.35, 10.2, 10.7, 11.1], "bonds_at_the_saddle": "B–H 1.79 Å", "log10_prefactor": 13.8}, {"step": "BH* → B* + H*", "times": "2", "rev-vdW-DF2": [-0.02, 0.39, 9.4, 10.1, 10.5], "r²SCAN+rVV10": [-0.1, 0.36, 9.7, 10.3, 10.7], "optB88-vdW": [-0.02, 0.42, 9.1, 9.8, 10.3], "RPBE": [-0.04, 0.39, 9.5, 10.1, 10.6], "bonds_at_the_saddle": "B–H 1.79 Å", "log10_prefactor": 13.5}, {"step": "2 H* → H2*", "times": "3", "rev-vdW-DF2": [1.09, 1.13, 1.6, 3.8, 5.3], "r²SCAN+rVV10": [1.22, 1.23, 0.1, 2.6, 4.3], "optB88-vdW": [1.1, 1.15, 1.4, 3.6, 5.1], "RPBE": [1.1, 1.13, 1.5, 3.7, 5.2], "bonds_at_the_saddle": "H–H 1.11 Å", "log10_prefactor": 13.7}, {"step": "H2* → H2(g)", "times": "3", "rev-vdW-DF2": [0.44, 0.44, 10.3, 11.0, 11.5], "r²SCAN+rVV10": [0.57, 0.57, 8.9, 9.9, 10.5], "optB88-vdW": [0.41, 0.41, 10.6, 11.3, 11.8], "RPBE": [0.27, 0.27, 12.1, 12.5, 12.8], "log10_prefactor": 14.9}]}]}, "competing_reactions": {"fastest_steps_of_each_reactant_and_ligand": {"BH3*": [{"step": "BH3* → BH2* + H*", "values": "as above"}, {"step": "BH3* + F* → BH2* + HF*", "rev-vdW-DF2": [1.49, 1.74, -4.6, -1.4, 0.8], "r²SCAN+rVV10": [1.63, 1.9, -6.3, -2.9, -0.5], "optB88-vdW": [1.55, 1.8, -5.3, -2.0, 0.3], "RPBE": [1.39, 1.73, -4.5, -1.4, 0.8], "bonds_at_the_saddle": "B–H 1.76 Å, H–F 1.17 Å", "log10_prefactor": 13.9}, {"step": "BH3* → BH3(g)", "rev-vdW-DF2": [2.88, 2.88, -14.2, -8.9, -5.1], "r²SCAN+rVV10": [3.12, 3.12, -16.8, -11.0, -6.9], "optB88-vdW": [2.64, 2.64, -11.7, -6.8, -3.4], "RPBE": [2.29, 2.29, -7.9, -3.7, -0.7], "log10_prefactor": 16.4}]}, "the_precursor_alone": {"about": "One dose and purge of the precursor on the clean face at 400 °C, in rev-vdW-DF2's simulation.", "gases_given_off_less_taken_up_per_nm2": {"MoF6(g)": -6.3, "MoF5(g)": 4.3, "MoF4(g)": 0.008}, "left_on_each_nm2": {"F*": 16}, "doubt": "For its gases to leave at 400 °C, the model's crowding has to weaken their binding: MoF5's by at least 2.1 eV. On a real face they may stay, or react in another way.", "one_of_its_routes": "MoF6(g) → MoF5(g) + F*", "steps": [{"step": "MoF6(g) → MoF4* + 2 F*", "values": "as above"}, {"step": "MoF4* + F* → MoF5*, with no saddle by assumption", "note": "Many starts of MoF5* fell apart as they relaxed on the learned potential PET-MAD, so the simulation lets it split and rejoin with no saddle, beside any path that has one. DFT didn't test that.", "reaction_energy_eV": {"rev-vdW-DF2": 1.45, "r²SCAN+rVV10": 1.57, "optB88-vdW": 1.43, "RPBE": 1.4}}, {"step": "MoF5* → MoF5(g)", "rev-vdW-DF2": [4.74, 4.74, -31.0, -22.4, -16.4], "r²SCAN+rVV10": [5.25, 5.25, -36.4, -26.8, -20.2], "optB88-vdW": [4.81, 4.81, -31.7, -23.0, -16.8], "RPBE": [3.26, 3.26, -15.2, -9.3, -5.2], "log10_prefactor": 19.3}]}, "by_thermodynamics": {"about": "Each reactant's most favourable overall reaction by itself or with the film, whatever its rate, among the calculated solids and this network's gases, by rev-vdW-DF2's free energy at 300 °C.", "MoF6": "none", "B2H6": {"reaction": "2 Mo(s) + B2H6(g) → 2 MoB(s) + 3 H2(g)", "electronic energy, and free energy at 200, 300 and 400 °C with each gas at 1 bar, in eV": {"rev-vdW-DF2": [-2.15, -3.48, -3.68, -3.89], "r²SCAN+rVV10": [-2.09, -3.41, -3.61, -3.82], "optB88-vdW": [-1.77, -3.1, -3.3, -3.51], "RPBE": [-1.76, -3.09, -3.29, -3.5]}, "agreement": "The functionals agree on the sign at 300 °C, where they differ by up to 0.39 eV, or 11% of its mean size."}}, "decomposition_in_the_gas": {"method": "Single points in Gaussian bases in our DFT code, on PBE0-D3(BJ) structures, for the single steps that a search with the learned potential OrbMol-v2 found likeliest. Saddles have transition-state theory's rates, and bonds that break without one a ceiling, from rejoining at every collision. The rates are for 10 Pa of the vapour in 100 Pa of N2, and are forward ones alone, so less is lost where the products rejoin. Surfaces, chains and routes of several steps aren't counted, and can be far faster. Against 5 measured rates of silanes' and aluminium alkyls' eliminations at high pressure, the rates were off by a mean factor of 18.1 in ωB97M-V, 19.8 in PBE0-D3(BJ) and 86.0 in r²SCAN-D4. As free-energy barriers, in ωB97M-V, 8 differences between them of over 0.2 eV (0.68 on average) were 29% off, and 100% had the right sign. So ωB97M-V missed our pass mark (tenfold, with differences under 50% off and 85% right in sign). No transition metal's rate was checked, nor the slowing at low pressure. These rates aren't in the simulation.", "MoF6": {"fastest_at_400_°C": "MoF6 → MoF5 + F", "log10 of a ceiling on the calculated channels' forward rate per second at 200, 300 and 400 °C": {"ωB97M-V": [-19.4, -12.8, -8.2], "PBE0-D3(BJ)": [-20.0, -13.2, -8.6], "r²SCAN-D4": [-26.0, -18.2, -12.8], "ωB97M(2)": [-21.4, -14.5, -9.6], "CCSD(T)": [-19.9, -13.2, -8.6]}}, "B2H6": {"fastest_at_400_°C": "BH3 → BH + H2", "doubts": ["These are the rates of the route through single BH3 alone, and neither the vapour's rate nor a ceiling on it: at 300 °C it's mostly oligomers, which may decompose far faster by themselves.", "The splitting of B2H6 isn't counted as decomposition. In ωB97M-V, under 0.1% of the formula units in 10 Pa are single BH3 at 100 °C, and 12.3% at 400 °C. The total lacks their reactions with each other, and the oligomers' own channels."], "log10 of the calculated channels' forward rate per second at 200, 300 and 400 °C": {"ωB97M-V": [-31.9, -23.5, -17.6], "PBE0-D3(BJ)": [-34.6, -25.7, -19.4], "r²SCAN-D4": [-33.9, -25.1, -19.0], "ωB97M(2)": [-32.9, -24.3, -18.2], "CCSD(T)": [-30.6, -22.4, -16.6]}}}}, "simulated_growth": {"about": "Simulated every 25 °C. Growth is the metal's atoms a nm² in the last cycle, and counts from 0.15. It's unlimited, as in chemical vapour deposition, if it's over 30 or if a dose of the precursor by itself still deposits over a quarter as much after 200 to 1,900 s of it, on the shared steps, which lack any traps or routes that this cycle's add. That deposit may then still be changing, by tenfold or more. What one reactant deposits otherwise is named at about that share, and etching is a net loss of the metal. Such rates assume an endless supply of gas. Self-limited growth needn't be saturated, since the cycle may clear the residues that stop a reactant by itself. A window is where growth is self-limited, the metal's share of the deposit is within 9 at.% of the film's, the precursor doesn't go on depositing with its residues, and no foreign solid is named. One is named only if it's favoured at the end of every dose (in unlimited growth, of the precursor's), among the elements and the incomplete set of compounds, nearly all binary, that were calculated. The face also has to hold over one atom a nm² of each of its foreign elements, even if only in whole ligands, so a solid may be favoured within a window too. Of several, the one that gains most for each of its atoms is named, though another may be more stable. All four functionals put every checked deposition from a halide, a carbonyl or RuO4 too far uphill, by about half of its enthalpy's mean size, so a lack of growth, or etching, may be false even where they agree.", "doubt": "In the model all sites are alike, and each fragment and top has the best place that was found, so on this face every site can act as the step's edge, and the terraces have no paths of their own. MoF5 leaves as fast as its vapour pressure in the model allows at 50 to 75 °C in r²SCAN+rVV10; 50 °C in optB88-vdW. That rate is an upper bound, and the pressure can be several powers of ten off, so any etching, onset or end of growth there is unsure. Up to 400 °C the film is etched as MoF5 in only some functionals (350 to 375 °C in RPBE), so that may be their error. Up to 400 °C the film is etched as MoF4 in only some functionals (400 °C in RPBE), so that may be their error. Near or below the simulated amounts of B*, DFT's layers rebuild the face or react, so their saturation is unsure, and a real face may go on reacting.", "rev-vdW-DF2": {"outcomes": {"50 °C": "self-limited growth", "75 °C": "no growth of Mo", "100 to 575 °C": "self-limited growth", "600 to 650 °C": "etching"}, "°C": [100, 150, 200, 250, 300, 350, 400], "Mo in a cycle": [0.35, 0.9, 0.93, 1.7, 10, 13, 14], "Mo from the precursor alone": [0, 0, 0, 0, 0, 0, 0]}, "r²SCAN+rVV10": {"outcomes": {"50 °C": "no growth of Mo, with solid MoB favoured", "75 to 125 °C": "no growth of Mo", "150 to 650 °C": "self-limited growth"}, "°C": [100, 150, 200, 250, 300, 350, 400], "Mo in a cycle": [0, 0.37, 0.96, 1.0, 2.4, 11, 13], "Mo from the precursor alone": [0, 0, 0, 0, 0, 0, 0], "at_125_°C_where_the_cycles_give_no_growth": {"left_on_each_nm2": {"B*": 24, "H*": 11, "F*": 10}, "most_limiting_step": "B* + F* → BF*, in the dose and purge of MoF6. Its barrier on the bare face is 1.23 eV. Made ten times faster both ways, it raises the growth a few cycles later from 0.091 to 0.18, the most of 16 tried that pile up no residue. Over the last 20 of 200 more cycles the mean growth is 0.18 with that haste, and 0.091 without."}}, "optB88-vdW": {"outcomes": {"50 °C": "self-limited growth, with solid MoB favoured", "75 °C": "no growth of Mo", "100 to 575 °C": "self-limited growth", "600 to 650 °C": "etching"}, "°C": [100, 150, 200, 250, 300, 350, 400], "Mo in a cycle": [0.39, 0.9, 0.96, 1.6, 11, 13, 14], "Mo from the precursor alone": [0, 0, 0, 0, 0, 0, 0]}, "RPBE": {"outcomes": {"50 °C": "no growth of Mo, with solid MoB favoured", "75 °C": "no growth of Mo", "100 to 325 °C": "self-limited growth", "350 to 650 °C": "etching"}, "°C": [100, 150, 200, 250, 300, 350, 400], "Mo in a cycle": [0.4, 0.82, 0.92, 1.4, 7.9, -14, -48000], "Mo from the precursor alone": [0, 0, 0, -0.02, -1.0, -26, -48000], "at_75_°C_where_the_cycles_give_no_growth": {"left_on_each_nm2": {"B*": 24, "F*": 9.4, "H*": 7.9}, "most_limiting_step": "B* + F* → BF*, in the dose and purge of MoF6. Its barrier on the bare face is 1.13 eV. Made ten times faster both ways, it raises the growth a few cycles later from 0.031 to 0.29, the most of 17 tried that pile up no residue. Over the last 20 of 200 more cycles the mean growth is 0.29 with that haste, and 0.031 without."}}, "rev-vdW-DF2, if every adsorbate crowds every other": {"50 °C": "no growth of Mo, with solid MoF3 favoured", "75 °C": "no growth of Mo, with solid MoB2 favoured", "100 °C": "no growth of Mo", "125 to 200 °C": "no growth of Mo, with solid MoB favoured", "225 to 250 °C": "no growth of Mo, with solid MoB2 favoured", "275 to 575 °C": "self-limited growth", "600 °C": "etching", "625 to 650 °C": "no growth of Mo, with solid MoB2 favoured"}, "rev-vdW-DF2, if a metal atom can join or leave the film with one halogen, as at a kink": {"50 to 425 °C": "self-limited growth", "450 to 650 °C": "etching"}}, "one_simulated_cycle": {"about": "Cycle 3 of rev-vdW-DF2's simulation at 250 °C, on each nm². Only the largest amounts are given.", "doses": [{"dose": "MoF6", "gases_given_off_less_taken_up": {"MoF6(g)": -76, "MoF5(g)": 74, "BF3(g)": 24, "BHF2(g)": 0.13, "MoF4(g)": 0.1, "HF(g)": 0.023, "H2(g)": 0.013}, "left_after_its_purge": {"F*": 16, "H*": 0.082}}, {"dose": "B2H6", "gases_given_off_less_taken_up": {"H2(g)": 42, "B2H6(g)": -13, "BF3(g)": 3.2, "BH3(g)": -3.0, "BHF2(g)": 1.1, "BH2F(g)": 0.35}, "left_after_its_purge": {"B*": 24, "F*": 4.1, "H*": 0.26}}]}, "simulated_window_up_to_400_°C": {"rev-vdW-DF2": "50 and 100 to 400 °C", "r²SCAN+rVV10": "150 to 400 °C", "optB88-vdW": "100 to 400 °C", "RPBE": "100 to 325 °C", "agreement": "All have one, and share 150 to 325 °C.", "rev-vdW-DF2, if every adsorbate crowds every other": "275 to 400 °C", "rev-vdW-DF2, if a metal atom can join or leave the film with one halogen, as at a kink": "50 to 400 °C", "caveat": "Within rev-vdW-DF2's window, a long dose of the precursor by itself favours solid MoF3. It might go on decomposing on that solid, which the model can't show, so a real window may end far lower.", "solids_within_a_cycle": "At 250 °C rev-vdW-DF2 favours solid MoF3 after MoF6, by 0.09 eV an atom; and B after B2H6, by 2.25 eV an atom. The model keeps such atoms on top, for another dose to remove, so a real film may be less pure, or that solid.", "self-limited growth, without the window's other conditions": {"rev-vdW-DF2": "50 and 100 to 400 °C", "r²SCAN+rVV10": "150 to 400 °C", "optB88-vdW": "50 and 100 to 400 °C", "RPBE": "100 to 325 °C"}}}